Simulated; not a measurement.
{"formula": "Zn3NF3", "space_group": "Pm-3m", "property": "band gap under pressure", "method": {"name": "r²SCAN, from cells of slightly less and more volume with the shape and atoms relaxed, at 0 K", "program": "dft", "known_error": "In our tests of r²SCAN on nine mostly stiff crystals without moments, the gap's dE/d ln V was on average 1.0 eV from the measured one and its dE/dP 7 meV per GPa, though a soft crystal's error per GPa can be many times that."}, "notes": ["The remaining notes are on the crystal's structure and ground state.", "The gap in r²SCAN is typically 20 to 30% too narrow, by our tests."], "values": {"gap_slope_with_pressure_meV_per_GPa": 27.3, "gap_slope_with_log_volume_eV": -3.93, "least_direct_gap_slope_with_log_volume_eV": -8.49, "hydrostatic_bulk_modulus_GPa": 144}, "structure": {"cell": {"a": 4.242}, "sites": [["Zn", "3c", 0, 0.5, 0.5], ["N", "1b", 0.5, 0.5, 0.5], ["F", "3d", 0.5, 0, 0]], "relaxed_in": "r²SCAN", "starting_structure": "a calculated one from the Alexandria database"}, "ground_state": {"method": "r²SCAN", "program": "dft", "energy_above_hull_meV_per_atom": 50, "band_gap_eV": 1.81, "magnetic_order": "none"}, "notes_on_the_results": {"notes": ["With 2% less and more volume (steps of 0.02 in ln V), and the shape and atoms relaxed, the pressure changes by +3.01 and −2.75 GPa, which is a bulk modulus of 144 GPa.", "The r²SCAN gap changes by +79 meV when squeezed and by −78 meV when stretched, so dE/d ln V is −3.93 eV and dE/dP is 27.3 meV per GPa.", "The least direct gap changes by +172 meV when squeezed and by −168 meV when stretched, so its dE/d ln V is −8.49 eV and its dE/dP is 58.9 meV per GPa.", "The remaining notes are on the crystal's structure and ground state.", "The crystal lies 50 meV per atom above another structure of this formula, one from our own calculations in space group P-3m1."]}, "run_times": {"this_property": ["r²SCAN relaxation in a fixed cell, 3 runs (7 atoms, 500 k-points, 1 step): 6 s each on 4 vCPUs (AMD EPYC), summing to 18 s.", "r²SCAN single point with band energies, 3 runs (7 atoms, bands at 20 k-points): from 4 s (108 k-points) to 5 s (128 k-points) on 4 vCPUs (AMD EPYC), summing to 13 s.", "Together these used 2.1 vCPU-minutes."]}}